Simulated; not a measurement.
{"formula": "Ag2TeS", "space_group": "P1", "property": "orbital make-up of the electronic states", "method": {"name": "r²SCAN, with Löwdin's projections of the states", "program": "our DFT code", "known_error": "In our tests on 61 crystals, our DFT code and VASP agreed within 0.05 eV on a centre and 1 point on a share nine times in ten, but another choice of orbitals often changes a share by 10 to 60% of itself, and typically moves a centre by 0.1 eV, or by 0.3 for an early metal's d and 0.7 for a metal's p."}, "notes": ["Our DFT code projects the states on free atoms' orbitals, made orthogonal by Löwdin's method, and our own script averages over energy, so counts and shares are approximate.", "A shell's centre is the mean energy of the middle 80% of its filled states, over all its element's atoms, and its marks are the means around their 10% and 90% points. Its count includes its share of the bonds, so a formally empty shell has one too.", "Energies are from the valence-band top, and states are counted down to −12 eV, or −17 for Te 5s, Te 5p and S 3p. A shell may have gaps between its marks, so its centre is a mean and needn't be a level. Weight in a distant band can pull a mark far out, and the centre too.", "The shares of the highest filled and the lowest empty state are means over any states that are degenerate with them. Those within 0.3 eV can differ, since a flatter band nearby can outweigh that state.", "These states are calculated without spin–orbit coupling, which would split Te 5p.", "The remaining notes are on the crystal's structure and ground state.", "r²SCAN puts Cu's and Ag's filled d levels too high, so such a compound's gap is typically 0.6 to 1.1 eV too narrow, and can close."], "caution": "Some of these results are doubtful; see the notes after them.", "values": {"filled_shells": {"Ag 4d": {"electrons_per_atom": 9.9, "centre_eV": -4.15, "lower_mark_eV": -5.3, "upper_mark_eV": -2.8}, "Te 5s": {"electrons_per_atom": 1.9, "centre_eV": -11.42, "lower_mark_eV": -14.1, "upper_mark_eV": -6.6}, "Te 5p": {"electrons_per_atom": 4.2, "centre_eV": -3.25, "lower_mark_eV": -6.2, "upper_mark_eV": -0.7}, "S 3p": {"electrons_per_atom": 4.7, "centre_eV": -3.5, "lower_mark_eV": -6.0, "upper_mark_eV": -1.0}}, "shares_within_0.3_eV_of_the_valence_band_top_percent": {"Te 5p": 42, "S 3p": 30, "Ag 4d": 19, "Te 5s": 1, "the rest": 8}, "shares_within_0.3_eV_of_the_conduction_band_bottom_percent": {"Te 5p": 32, "S 3p": 16, "Ag 4d": 6, "Te 5s": 4, "the rest": 42}, "shares_of_the_highest_filled_state_percent": {"Te 5p": 34, "S 3p": 27, "Ag 4d": 21, "Te 5s": 3, "the rest": 15}, "shares_of_the_lowest_empty_state_percent": {"Te 5p": 42, "S 3p": 11, "Ag 4d": 8, "Te 5s": 4, "the rest": 36}}, "structure": {"cell": {"a": 5.381, "b": 6.21, "c": 6.091, "alpha": 77.52, "beta": 88.9, "gamma": 67.28}, "sites": [["Ag", "1a", 0, 0, 0], ["Ag", "1a", 0.0941, 0.7452, 0.4755], ["Ag", "1a", 0.4532, 0.1098, 0.8865], ["Ag", "1a", 0.8579, 0.2809, 0.4771], ["Te", "1a", 0.54, 0.8684, 0.3207], ["Te", "1a", 0.7618, 0.483, 0.9748], ["S", "1a", 0.1478, 0.601, 0.9027], ["S", "1a", 0.3722, 0.2404, 0.4827]], "relaxed_in": "r²SCAN", "starting_structure": "a calculated one from the Alexandria database"}, "ground_state": {"method": "r²SCAN", "program": "our DFT code", "energy_above_hull_meV_per_atom": 71, "magnetic_order": "none"}, "notes_on_the_results": {"notes": ["The rest of the states lies in shells that aren't named, such as most elements' outer s, or in no orbital, as between the atoms. At the conduction-band bottom it is so large that the named shells are a poor description. Most metals' empty p shells aren't projected on, so their neighbours' counts and shares take in part of that weight.", "The remaining notes are on the crystal's structure and ground state.", "The crystal's relaxation moved far from the starting structure.", "Another structure of this formula, one from Alexandria in space group Cmc2_1, lies 12 meV per atom below the crystal."]}, "run_times": {"this_property": ["Our DFT code, r²SCAN single point with density of states (8 atoms, 180 k-points, 1,100-point k-mesh for the density of states): 76 s on 16 vCPUs (Intel Xeon)."]}}